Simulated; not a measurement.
{"formula": "SrFe2(PO4)2·2H2O", "space_group": "C2/m", "property": "orbital make-up of the electronic states", "method": {"name": "r²SCAN+U (U = 2.5 eV on Fe), with Löwdin's projections of the states", "program": "our DFT code", "known_error": "In our tests on eleven compounds of Cr to Ni, VASP's U, which acts on other orbitals than our DFT code's, gave the d states 1 to 9 points more of the valence edge, in one made the lowest empty state another band's, and moved the d states' centre up by up to 0.4 eV and the anion's p down by up to 0.6 in the five where those were compared, while another choice of orbitals often changes a share by 10 to 60% of itself."}, "notes": ["Our DFT code projects the states on free atoms' orbitals, made orthogonal by Löwdin's method, and our own script averages over energy, so counts and shares are approximate.", "A shell's centre is the mean energy of the middle 80% of its filled states, over all its element's atoms, and its marks are the means around their 10% and 90% points. Its count includes its share of the bonds, so a formally empty shell has one too.", "Energies are from the valence-band top, and states are counted down to −12 eV. A shell may have gaps between its marks, so its centre is a mean and needn't be a level. Weight in a distant band can pull a mark far out, and the centre too.", "The U lowers the filled states of the shell that it acts on and raises the empty ones, so these figures depend on its size.", "The shares of the highest filled and the lowest empty state are means over any states that are degenerate with them. Those within 0.3 eV can differ, since a flatter band nearby can outweigh that state.", "The rest of the states lies in shells that aren't named, such as most elements' outer s, or in no orbital, as between the atoms. Most metals' empty p shells aren't projected on, so their neighbours' counts and shares take in part of that weight.", "The empty d shell of Sr is projected on for the shares, and not for the counts.", "The d shell of Sr is wide enough to take in part of the neighbours' states, so its weight in the filled states can be too high.", "The remaining notes are on the crystal's structure and ground state.", "In our tests on oxides, the gap in r²SCAN with a U missed measured ones by 0.5 eV on average, and was about as often too wide as too narrow.", "r²SCAN+U can choose the wrong magnetic order, or give one to a crystal that really has none."], "caution": "Some of these results are doubtful; see the notes after them.", "values": {"filled_shells": {"Fe 3d": {"electrons_per_atom": 6.2, "centre_eV": -3.17, "lower_mark_eV": -6.2, "upper_mark_eV": -0.3}, "H 1s": {"electrons_per_atom": 0.4, "centre_eV": -9.28, "lower_mark_eV": -10.3, "upper_mark_eV": -6.8}, "P 3p": {"electrons_per_atom": 1.0, "centre_eV": -6.46, "lower_mark_eV": -7.8, "upper_mark_eV": -3.9}, "O 2p": {"electrons_per_atom": 5.1, "centre_eV": -4.66, "lower_mark_eV": -8.5, "upper_mark_eV": -2.1}}, "shares_within_0.3_eV_of_the_valence_band_top_percent": {"Fe 3d": 93, "O 2p": 6, "the rest": 1}, "shares_within_0.3_eV_of_the_conduction_band_bottom_percent": {"Fe 3d": 93, "O 2p": 3, "H 1s": 1, "the rest": 3}, "shares_of_the_highest_filled_state_percent": {"Fe 3d": 93, "O 2p": 6, "the rest": 1}, "shares_of_the_lowest_empty_state_percent": {"Fe 3d": 70, "O 2p": 3, "H 1s": 3, "Sr 4d": 1, "P 3p": 1, "the rest": 23}}, "structure": {"cell": {"a": 8.97, "b": 6.174, "c": 7.582, "beta": 115.25}, "sites": [["Sr", "2a", 0, 0, 0], ["Fe", "4f", 0.25, 0.25, 0.5], ["H", "4i", 0.0679, 0, 0.6377], ["H", "4i", 0.2469, 0, 0.7931], ["P", "4i", 0.4122, 0, 0.218], ["O", "4i", 0.1778, 0, 0.6444], ["O", "4i", 0.2915, 0, 1.0033], ["O", "4i", 0.3037, 0, 0.3336], ["O", "8j", 0.0222, 0.2944, 0.2677]], "relaxed_in": "r²SCAN+U (U = 2.5 eV on Fe)", "starting_structure": "a calculated one from the Open Quantum Materials Database"}, "ground_state": {"method": "r²SCAN+U", "program": "our DFT code", "energy_above_hull_meV_per_atom": 19, "magnetic_order": "antiferromagnetic"}, "notes_on_the_results": {"notes": ["What a shell has below the lowest energy that is counted, as in the 2s bands of N, O and F, is left out, so its count can be short. That limit may run through a band here, so the marks and centres of H 1s may depend on it.", "The remaining notes are on the crystal's structure and ground state.", "The electrons with a U may settle in several states, and this is the lowest that a search found in this cell."]}, "run_times": {"this_property": ["Our DFT code, r²SCAN+U single point with density of states, 2 runs (38 atoms, 75 k-points, 700-point k-mesh for the density of states, spin-polarised): 1.8 to 4.5 min each on 16 vCPUs.", "Of these, the runs added for the analysis of the shells (methods run: r²SCAN+U) used 73 vCPU-minutes.", "Of these, the runs added for the analysis of the band edges (methods run: r²SCAN+U) used 29 vCPU-minutes.", "A calculation may also rest on runs that weren't added for it."]}}